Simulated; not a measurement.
{"film": "amorphous Ga–Zn oxide (Ga:Zn = 1:1)", "defect": "one added H", "method": "Plane-wave PAW DFT in VASP 6.6.1, with the potentials In_d, Ga_d_GW, Zn, O and H, at 450 eV, in a periodic amorphous cell of about 72 metal atoms, made self-consistent at the one k-point (¼, ¼, ¼). Each run begins with a rough one in PBEsol, which in a charged cell gives a BRMIX warning, as it starts from neutral atoms. Every run is a single point at a structure that r²SCAN relaxed in our DFT code, in a cell that a learned potential had quenched. A defect's structure is a minimum from a search about one site. It needn't be the lowest there, nor its charge the stable one. The cell has one defect for about 100 O, and a uniform background cancels any charge. Its O are matched to the perfect film's by the least movement, which also names any vacant site, and a distance from the defect is from the nearest of that site and its H. r²SCAN and LAK are meta-GGAs, and HSE06 is a screened hybrid. A quadrupole coupling, as NMR sees it, is C_Q = eQV_zz/h, where V_zz is the largest principal value in size of the electric field gradient at the nucleus, with the atoms at rest and no spin. η is that tensor's asymmetry, from 0 to 1, and near 1 the sign of C_Q means little. Q is 2.85783 for ²H, −25.58 for ¹⁷O, 772 for ¹¹⁵In, 107 for ⁷¹Ga and 122 for ⁶⁷Zn, in mb (Pyykkö, Mol. Phys. 116, 1328, 2018), the last good to 8%. The cores are frozen, so their polarisation is left out. The atoms described are any H, any hydroxyl's O, the nearest metal to any H on metal and, where electrons are trapped, the nearby metal or pair of metals whose spheres gain most s electrons in r²SCAN. Beside an H, those must also match the metals that hold the electrons in our DFT code. If that leaves no O or no metal, the most changed one is added, which is that within 4 Å whose 1s level the defect moves most, up or down. In, Ga and Zn count as bonded to O within 2.65, 2.35 and 2.5 Å, and to H within 2.45, 2.2 and 2.25, and H to O within 1.3.", "film's_making": "The film is modelled by 8 cubic, periodic and stoichiometric cells of 162 atoms, with no surface and no hydrogen of their own. A learned potential cooled each from a melt, at 10 K/ps from 1,900 to 700 K, at no pressure. r²SCAN relaxed the cells to zero pressure, though a cube keeps a shear stress of about 1 GPa, and aged them: it put a vacancy (neutral, and +2) or a proton at each O, or a hydride beside each metal atom, relaxed, undid that and relaxed again, and kept any form that was over 0.04 eV lower with no O–O or metal–metal bond. A wider search can still find lower ones. A sputtered or ALD film isn't made so, and its structure may differ.", "known_errors": "Against PySCF's r²SCAN with all electrons in 11 small molecules, the gradients at In, Ga and Zn were on average 10 to 12% too small with the usual potentials, and 2 to 4% with semicore ones, which free the next s and p shells. With either they were about 4% too small at O, and 3% too large at H. In four cells of amorphous InGaZnO₄, semicore potentials raised In's by 10%, Ga's by 9% and Zn's by 4%. No value here is corrected for that. In five defects' cells with the usual potentials, a cutoff of 600 eV or four k-points moved an element's in r²SCAN by under 1% on average. No larger cell was tried, and no second code has repeated a film.", "lab_check": "Against seven measured couplings of Zn, Ga and O in crystalline oxides and hydroxides, r²SCAN's median miss was 20%, which misses our bar of 15%, LAK's 20% and HSE06's 18%. r²SCAN's were 20 to 26% too small at three Ga, 43% at the one Zn, and up to 17% too large at three O. With semicore potentials, which we tried afterwards, its median miss was 18%. We found none at In or H, or in a film.", "series": "Quadrupole couplings: added H atoms in amorphous Ga–Zn oxide (Ga:Zn = 1:1)", "cell": {"name": "cell 5, site 79", "atoms_with_no_defect": "Ga36 Zn36 O90", "side_Å": 12.7, "film's_density_g/cm³": 5.17}, "charge": "+1", "hydrogen_is": "a hydroxyl", "atoms_within_4_Å_of_the_defect_or_described_below,_by_their_numbers_in_this_cell,_xyz_in_Å": "H 162: 0.00 0.00 0.00; O 141: -0.55 -0.63 -0.50; O 116: 1.38 0.83 1.36; Zn 61: 0.66 -0.88 -2.12; Ga 32: -0.39 -2.24 0.82; Zn 47: -2.32 0.59 -0.43; O 126: 2.20 -0.22 -1.15; Ga 10: 2.44 -0.58 0.68; O 138: -1.84 1.45 1.22; O 145: -1.06 -1.25 2.19; O 79: 1.45 -2.30 0.48; Zn 66: 1.19 2.68 0.61; Ga 30: -1.53 0.44 2.71; O 98: 1.36 2.55 -1.35; Ga 21: 2.67 1.36 -1.90; Ga 33: 1.48 0.53 3.19; O 76: -3.35 -0.99 -0.73; O 122: -0.15 -0.17 -3.68; O 86: -1.61 -3.35 -0.09; O 94: 2.33 -1.13 2.87; O 77: -0.16 0.99 3.83; O 88: -3.05 2.00 -1.55; Ga 13: -2.74 -2.56 -1.34; O 125: 1.38 -2.72 -2.57", "nuclei": [{"nucleus": "²H of atom 162", "is": "a hydroxyl's H", "neighbours_(and_how_many_O_each_metal_has)": "nearest O at 0.978 and 2.10 Å; its O has Zn at 2.05 Å (4 O), Ga at 2.08 Å (5 O), Zn at 2.15 Å (4 O)", "C_Q_MHz": {"r²SCAN": 0.258, "LAK": 0.257, "HSE06": 0.26}, "η": {"r²SCAN": 0.03, "LAK": 0.03, "HSE06": 0.03}}, {"nucleus": "¹⁷O of atom 141", "is": "a hydroxyl's O", "neighbours_(and_how_many_O_each_metal_has)": "Zn at 2.05 Å (4 O), Ga at 2.08 Å (5 O), Zn at 2.15 Å (4 O); H at 0.978 Å", "from_the_defect_Å": 0.98, "in_the_perfect_film": "Ga at 1.85 Å (4 O), Zn at 1.92 Å (4 O), Zn at 2.02 Å (4 O)", "moved_from_there_Å": 0.56, "in_the_perfect_film_in_r²SCAN": {"C_Q_MHz": 2.8, "η": 0.55}, "C_Q_MHz": {"r²SCAN": -5.67, "LAK": -5.99, "HSE06": -5.67}, "η": {"r²SCAN": 0.28, "LAK": 0.29, "HSE06": 0.28}}, {"nucleus": "⁷¹Ga of atom 32", "is": "the most changed metal within 4 Å", "neighbours": "O at 1.82, 1.87, 1.88, 2.08 and 2.28 Å; nearest metal Zn at 2.90 Å", "from_the_defect_Å": 2.42, "in_the_perfect_film": "O at 1.82, 1.85, 1.88 and 1.90 Å; nearest metal Ga at 2.93 Å", "moved_from_there_Å": 0.33, "in_the_perfect_film_in_r²SCAN": {"C_Q_MHz": 10.9, "η": 0.68}, "C_Q_MHz": {"r²SCAN": 25.7, "LAK": 26.2, "HSE06": 26.6}, "η": {"r²SCAN": 0.29, "LAK": 0.29, "HSE06": 0.29}}], "other_atoms_within_4_Å": {"columns": "the atom (and its neighbours), its distance from the defect in Å, C_Q in MHz in the perfect film in r²SCAN, the same here in r²SCAN, LAK and HSE06, and η here in r²SCAN", "rows": ["O 116 (Ga2Zn) 2.10 4.89 4.28 4.01 4.46 0.18", "Zn 61 (4 O) 2.39 22.7 -21.5 -21.8 -22.4 0.92", "Zn 47 (4 O) 2.43 23.9 31.7 32.3 32.2 0.32", "O 126 (Ga2Zn) 2.49 5.53 5.57 5.27 5.71 0.45", "Ga 10 (5 O) 2.60 12.6 -12.7 -12.8 -13.2 0.90", "O 138 (Ga2Zn) 2.64 5.36 5.19 4.72 5.40 0.19", "O 145 (Ga2Zn) 2.73 4.75 4.90 -4.56 5.12 0.98", "O 79 (Ga3) 2.76 5.87 6.11 5.79 6.25 0.33", "Zn 66 (4 O) 2.99 6.6 5.4 5.6 5.7 0.80", "Ga 30 (4 O) 3.15 -11.1 -10.1 -10.1 -10.6 0.47", "O 98 (Ga2Zn) 3.19 4.88 4.74 4.34 4.97 0.13", "Ga 21 (4 O) 3.55 -9.3 -8.8 -8.9 -9.0 0.37", "Ga 33 (4 O) 3.55 22.9 24.4 24.3 25.4 0.47", "O 76 (GaZn2) 3.57 4.24 5.23 4.86 5.41 0.74", "O 122 (GaZn2) 3.68 4.96 5.31 4.81 5.56 0.34", "O 86 (Ga3) 3.72 5.17 5.40 5.02 5.62 0.19", "O 94 (Ga2Zn2) 3.87 2.60 -2.39 -2.32 -2.48 0.86", "O 77 (Ga2Zn) 3.96 4.66 4.66 4.29 4.85 0.47", "O 88 (GaZn2) 3.97 5.26 5.06 4.67 5.23 0.11", "Ga 13 (4 O) 3.98 -17.3 -18.4 -18.4 -19.4 0.71", "O 125 (GaZn3) 3.99 3.78 3.93 3.66 4.10 0.20"]}, "run_times": ["r²SCAN ground state, with core levels and field gradients, in VASP, 2 runs (162 to 163 atoms): 502 to 818 s each on 16 vCPUs (AMD EPYC).", "LAK ground state, with core levels and field gradients, in VASP (163 atoms): 651 s on 16 vCPUs (AMD EPYC).", "HSE06 ground state, with core levels and field gradients, in VASP (163 atoms): 4,522 s on 16 vCPUs (AMD EPYC)."]}